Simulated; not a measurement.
{"formula": "Ba3Zn2Ge3", "space_group": "Cmcm", "property": "optical response and colour of a metal", "method": {"name": "r²SCAN", "program": "dft", "known_error": "In our tests on 21 metals, its reflectance near 633 nm missed the measured one by 4 percentage points in the median, but by 19 to 28 in copper, TiN and AuAl₂, and in an earlier test by 38 in VN."}, "notes": ["The spectrum is that of independent particles, without local fields or spin–orbit coupling. The free electrons' damping isn't calculated, but taken as 0.1 eV. The transitions between bands are smeared by 0.1 eV, and their lifetimes, which would smooth peaks and dips, are left out.", "A reflectance is a flat surface's at normal incidence, and the colour is that of its mirror reflection in daylight. They and ε are means over polarisations. The film is free-standing and has that mean ε, and the sunlight is AM1.5G. The sphere is far smaller than the wavelength, and a value for a range is a mean over photon energy."], "caution": "Some of these results are doubtful; see the notes after them.", "values": {"unscreened_plasma_energy_of_free_electrons_eV": null, "polarisation_of_plasmon_and_onset": "none, as they are those of the mean ε", "lowest_plasmon_eV": null, "interband_onset_eV": null, "reflectance_percent": {"450 nm": 55, "550 nm": 53, "633 nm": 52, "650 nm": 52}, "permittivity_at_633_nm": {"ε1": 12, "ε2": 25}, "interband_ε2": {"0.5 eV": 4.9, "0.75 eV": 6.9, "1 eV": 14, "1.25 eV": 21, "1.5 eV": 20, "2 eV": 25, "3 eV": 16, "5 eV": 5.9}, "colour_CIELAB": {"L*": 78, "a*": 0, "b*": -2, "C*": 2}, "sunlight_absorbed_by_an_opaque_piece_percent": 49, "daylight_through_a_10_nm_film_percent": 18, "width_of_hyperbolic_range_eV": 0.0, "absorption_of_a_small_sphere_in_water_um2_per_um3": {"400 to 700 nm": 11, "700 to 1350 nm": 2.8}, "mean_interband_ε2_from_800_to_2500_nm": 14}, "structure": {"cell": {"a": 4.998, "b": 11.104, "c": 15.719}, "sites": [["Ba", "4c", 0, 0.1032, 0.25], ["Ba", "8f", 0, 0.3966, 0.1081], ["Zn", "8f", 0, 0.2942, 0.5941], ["Ge", "4c", 0, 0.7954, 0.25], ["Ge", "8f", 0, 0.1116, 0.0298]], "relaxed_in": "r²SCAN", "starting_structure": "a guess, made by putting other elements into a known structure and scaling its cell"}, "ground_state": {"method": "r²SCAN", "program": "dft", "energy_above_hull_meV_per_atom": 83, "magnetic_order": "none"}, "notes_on_the_results": {"notes": ["In this method it is a semimetal, whose few free carriers depend on how the Fermi level is smeared. Their plasma energy comes out about 0.8 eV (1.1 along a, 0.4 along b and 0.5 along c), which is too rough to count as a value, and the plasmon gets none either.", "Up to 8 eV, the mean ε₂ of the transitions between bands has a local peak of 25 at 2.0 eV. It is already over 1 at 0.3 eV, the lowest energy that is looked at, so no onset is given.", "The absorption of a small sphere of it in water has no strong, clear peak between 0.5 and 5 eV, but rises to 91 μm² per μm³ by 5 eV. The sphere's plasmon needs ε₁ near −3.5 and a small ε₂.", "From 2.55 eV to 2.79 eV, ε₁ is negative for one polarisation and positive for another. But to count as hyperbolic it has to be larger in size than ε₂ in both, and no such range is 0.05 eV wide. Within that stretch it comes nearest at 2.67 eV, where ε is 1.3 + 19i along a, −1.6 + 22i along b and −0.30 + 22i along c.", "The remaining notes are on the crystal's structure and ground state.", "The crystal's relaxation moved far from the starting structure."]}, "run_times": {"this_property": ["r²SCAN single point with independent-particle optics (16 atoms, 160 k-points, 40-point k-mesh for the optics, 246 bands, k·p interpolation between the k-points): 72 s on 16 vCPUs (Intel Xeon)."]}}